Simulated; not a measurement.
{"formula": "Zr2Ti", "space_group": "P-62m", "property": "vacancy", "of": {"defect": "Zr vacancy", "charge": 0}, "method": {"name": "r²SCAN supercell, relaxed in a fixed cell", "program": "dft", "known_error": "In 25 pure metals the vacancy's energy was 0.3 eV from the measured one on average and up to 1.1 eV off; no alloy or metallic compound was checked, and of magnetic compounds only two oxides, whose O vacancies were 0.3 and 0.9 eV too high."}, "notes": ["An element's sites are numbered in the order in which the structure lists them."], "caution": "The crystal's structure or ground state is in some doubt; see the notes after the results.", "values": {"formation_energy_with_its_atom_put_in_its_element_eV": null, "element_as": null, "change_of_net_moment_muB": null}, "structure": {"cell": {"a": 5.475, "c": 4.981}, "sites": [["Zr", "1a", 0, 0, 0], ["Zr", "3g", 0.347, 0, 0.5], ["Ti", "2c", "1/3", "2/3", 0]], "relaxed_in": "r²SCAN", "starting_structure": "a calculated one from the Open Quantum Materials Database"}, "ground_state": {"method": "r²SCAN", "program": "dft", "energy_above_hull_meV_per_atom": 64, "magnetic_order": "antiferromagnetic"}, "notes_on_the_results": {"notes": ["Its energy isn't settled. The crystal itself has a lower form, into which the defect lets it relax. With the atom put back, the supercell of 48 atoms relaxes to 6 meV per atom under the crystal, or 0.30 eV in all. There Ti has moved furthest, by 0.28 Å, and to within 0.1 Å the space group is Ama2. In a metal, so small a gain may come from the sampling of k-points. It changes the moments of atoms over 5.4 Å away by up to 0.5 μB, so the supercell has left the crystal's magnetic state. In a supercell of 48 atoms that repeats every 10.0 Å, the calculation gave 2.31 eV for the vacancy on Zr2, against ω-Zr (space group P6/mmm, lower in r²SCAN than its usual form). The vacancy is set against the supercell relaxed without it, which lies 0.30 eV under the undistorted crystal. A lone vacancy's energy in this crystal may be very different, so nothing here counts as a value. A learned potential (PET-OMat) gave DFT its first guess.", "The remaining notes are on the crystal's structure and ground state.", "Another structure of this formula, one from OQMD in space group Cmcm, lies 21 meV per atom below the crystal.", "Only some starts reach its moments, and DFT often gives such a metal moments that the real one lacks, so this one's may not be real."]}, "run_times": {"this_property": ["The learned potential PET-OMat, relaxations of a supercell with a vacancy (47 atoms, 2 defect positions): 49 s on 16 vCPUs (AMD EPYC).", "r²SCAN relaxation in a fixed cell, 6 runs (3×3×3 k-mesh, spin-polarised): from 1.8 min (47 atoms, 5 steps) to 17 min (48 atoms, 7 steps) on 16 vCPUs (Intel Xeon), summing to 66 min.", "r²SCAN single point, 6 runs: from 38 s (6 atoms, 1,296 k-points, spin-polarised) to 26 min (47 atoms, 162 k-points, spin-polarised) on 16 vCPUs (Intel Xeon), summing to 57 min.", "r²SCAN single point (6 atoms, 6×6×6 k-mesh, spin-polarised): 28 s on 4 vCPUs (Intel Xeon).", "Together these used 33 vCPU-hours.", "Its runs, timed or not, include those on the perfect crystal, but not any shared ones behind its element's energy."]}}